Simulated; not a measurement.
{"formula": "TaMn12", "space_group": "Fmm2", "property": "Bader charges", "method": {"name": "r²SCAN, with Bader's analysis of the density", "program": "our DFT code", "known_error": "In our tests on over 100 crystals, our DFT code's and VASP's mean charges of an element differed by 0.01 e in the median, and by about 0.3 e at most, in perchlorates, where our DFT code's match a calculation with all the electrons."}, "notes": ["Sites are numbered by element in the order of the structure's list, and are given only where an element's atoms differ by 0.05 e or more.", "A Bader charge is not an oxidation state: in a salt it's usually smaller, and in an alloy it also counts how the atoms share the space.", "Our own script averages the atoms' charges, and gives any maximum of the density on a bond between two like atoms of a non-metal or metalloid to those atoms.", "Electrons between the atoms, as in an electride, count as an atom's unless the density has a maximum there.", "The values leave out spin–orbit coupling.", "The remaining notes are on the crystal's structure and ground state.", "r²SCAN can give a metal moments that are too large, or that the real one lacks, and can choose the wrong order.", "r²SCAN's large moments on Mn made several metals' volumes over 5% too large in our tests."], "caution": "The crystal's structure or ground state is in some doubt; see the notes after the results.", "values": {"mean_charges_e": {"Ta": 0.83, "Mn": -0.07}, "charges_of_unlike_sites_e": {"Mn1": -0.25, "Mn2": -0.05, "Mn3": -0.14, "Mn4": 0.16, "Mn5": 0.11, "Mn6": -0.24}, "mean_basin_volumes_Å3": {"Ta": 18.4, "Mn": 13.4}}, "structure": {"cell": {"a": 4.871, "b": 12.082, "c": 12.209}, "sites": [["Ta", "4a", 0, 0, 0], ["Mn", "8b", 0.25, 0.25, 0.0186], ["Mn", "8c", 0, 0.1059, 0.6198], ["Mn", "8c", 0, 0.1091, 0.407], ["Mn", "8c", 0, 0.1712, 0.1884], ["Mn", "8c", 0, 0.1824, 0.8355], ["Mn", "8d", 0.2451, 0, 0.7664]], "relaxed_in": "r²SCAN", "starting_structure": "a calculated one from the Open Quantum Materials Database"}, "ground_state": {"method": "r²SCAN", "program": "our DFT code", "energy_above_hull_meV_per_atom": 138, "magnetic_order": "ferrimagnetic", "kind_of_order_is_decided_in_this_method": false}, "notes_on_the_results": {"notes": ["The remaining notes are on the crystal's structure and ground state.", "The crystal's relaxation began in space group I4/mmm with 13 atoms in the primitive cell, and didn't keep that symmetry.", "The magnetic order is undecided, since the lowest states are too close to rank with confidence.", "A non-collinear magnetic order, of which none was calculated, is likely to be lower."]}, "run_times": {"this_property": ["Our DFT code, r²SCAN single point with Bader charges (13 atoms, 500 k-points, spin-polarised): 2.0 min on 16 vCPUs (Intel Xeon)."]}}